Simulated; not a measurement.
{"fragment": "SiCl4", "formula": "SiCl4", "covered_by": "Cl*, 6 in the cell, or 5.2 a nm²", "face": "NiSi₂(111)", "about": "Part of a network of reactions for the thermal atomic layer deposition of NiSi2 on itself. The slab was cut from the crystal at rev-vdW-DF2's lattice (a = 5.437 Å), and is 10.9 Å thick, with its lowest 50% of atoms held and Si outermost. In rev-vdW-DF2 it had the lowest surface energy of 18 endings of 9 low-index faces that aren't polar, each in its smallest cell, at chemical potentials midway between those of the film's equilibria with its two neighbouring solids. In rev-vdW-DF2's tests of this slab with Cl, CO and an adatom, a finer k-mesh than the energies' moved an energy of adsorption by up to 0.02 eV (2.5%), a wider cell (where the site was the same) by 0.009 eV (1.1%), and more held layers by 0.01 eV (1.2%), where the percentages are of those energies' mean size.", "method": "Plane-wave PAW DFT in our DFT code. rev-vdW-DF2 made the structures and vibrations, from starts that learned potentials proposed, and r²SCAN+rVV10, optB88-vdW and RPBE are single points on those structures. optB88-vdW is close kin to rev-vdW-DF2, so their agreement shows little. RPBE has no dispersion, so it binds large fragments too weakly, to the slab and to each other. A star marks what is adsorbed. Energies are electronic, with no zero-point energy unless they say so. PET-MAD ran with D3 dispersion. The slab is Ni36Si72, with its lowest 54 atoms held, in a cell of 1.15 nm² by 30 Å, with a dipole correction. Its k-mesh is 2×2 shifted for structures and 3×3 shifted for energies, which are extrapolated from a Gaussian smearing of 0.2 eV. Each energy had a search for lower electronic states. rev-vdW-DF2's also tested for a magnet, and the other methods have spin only where it found one. In a bond or a structure the slab's atoms are marked (s) and the layer's (l), and z is from the slab's highest atom under the layer alone. Atoms count as bonded within 1.22 times the sum of their covalent radii plus 0.1 Å, and hollows of different stacking aren't told apart. Wavenumbers are with the slab held still, so by the reduced mass the stretch of a bond to one of its atoms is too low, by up to about half where that atom is much the lighter. The layer is held still too, so the stretch of a heavy atom's bond to one of its light atoms can be several times too low. The layer's copies are spectators, and whatever the equation names is added to them. Every structure has that same count, which stay whole on the slab but are arranged anew, and its energy is taken against the layer alone, as its own search arranged it, which needn't be the lowest way. What is added can squeeze the spectators into the rest of a small cell, which can cost more than on a wide face at this coverage. Only a metal atom that is added, bare or in a complex, may bond to spectators, and not if one of its ligands is their like. Any other bond to one counts as another species, and so as another step. Whether such a layer would form, or last at a process's temperature, isn't tested here.", "the_layer_alone_in_rev-vdW-DF2": {"copies_by_their_bonds": {"Cl to 1 Si": 6}}, "known_errors": ["Against 9 binding energies of H, O and small molecules on Ru, Rh and Ir, derived from measurements, the mean absolute error was 0.33 eV (29% of the mean size) in rev-vdW-DF2, 0.49 (43%) in r²SCAN+rVV10, 0.33 (29%) in optB88-vdW and 0.29 (25%) in RPBE. In rev-vdW-DF2, all of them were too strong. RPBE's error is mostly that of NH₃ and two alkanes, which it binds too weakly or not at all. In rev-vdW-DF2, 7 differences between them of over 0.2 eV (0.61 on average) were 25% off, and 100% had the right sign. So rev-vdW-DF2 missed our pass mark (0.2 eV and 25%, with differences under 50% off and 85% right in sign). Trends between faces are barely tested. No measured case had a halogen, a precursor or a large ligand, or was on Mo or a compound.", "That check is of clean faces. Among spectators only two values were checked, water's binding among O on Ru and CO's barrier to burning among O on Rh (with 0.44 of a layer, against the measured 0.5), and the mean absolute error was 0.18 eV (20% of the mean size) in rev-vdW-DF2, 0.33 (37%) in r²SCAN+rVV10, 0.18 (21%) in optB88-vdW and 0.27 (30%) in RPBE. These are too few for a pass.", "A lower arrangement may exist. A fragment that is no step's reactant has seldom had such a start.", "Of 161 random states and tops on covered faces, a search twice as long from another seed found one lower by over 0.1 eV for 29 (18%), by 1.12 eV at most, and only a higher one for 25. It found one for 1 of the 2 that had none.", "In 14 random cases with no spin in the narrower cells, VASP's r²SCAN+rVV10 gave the saddles' heights over their two ends within 0.008 eV of this program's on average (1.0% of their mean size), and 0.04 eV at worst."], "search": "The learned potential PET-MAD relaxed 56 starts, and then 32 changes to the lowest. The starts brought the free molecule down onto the layer or into a hole in it, or took its poses from the clean face, so a lower form may lie behind a barrier. Another learned potential relaxed the lowest again. DFT relaxed 4 of the proposed structures.", "reaction": "SiCl4(g) → SiCl4*", "its_energy_eV": {"covered": {"rev-vdW-DF2": -0.54, "r²SCAN+rVV10": -0.51, "optB88-vdW": -0.71, "RPBE": 0.19, "range": "0.90 eV, 185% of their mean size (0.20 eV without RPBE)", "signs": "differ, but only by RPBE's"}, "clean": {"rev-vdW-DF2": -0.4, "r²SCAN+rVV10": -0.42, "optB88-vdW": -0.52, "RPBE": 0.23}}, "rise_from_the_clean_face_eV": {"rev-vdW-DF2": -0.14, "r²SCAN+rVV10": -0.09, "optB88-vdW": -0.19, "RPBE": -0.04, "range": "0.15 eV, 130% of their mean size (0.10 eV without RPBE)", "signs": "agree"}, "in_rev-vdW-DF2": {"bonded": "it lies clear of the slab", "bonded_on_the_clean_face": "no bond to the slab", "bonds_to_the_slab_Å": "none, and the nearest contact is 3.45 Å", "own_bonds_Å": {"Cl1–Si2": 2.04, "Si2–Cl3": 2.04, "Si2–Cl4": 2.04, "Si2–Cl5": 2.03}, "bader_charge_e": 0.01, "bader_charges_e": {"Cl1": -0.71, "Si2": 2.86, "Cl3": -0.71, "Cl4": -0.71, "Cl5": -0.71}, "work_function_eV": {"the_layer_alone": 5.64, "with_it": 5.41}, "wavenumbers_cm-1": "12 15 27 35 36 39 140 140 206 206 208 393 570 571 595", "to_the_nearest_spectators_Å": ["Cl1–Cl(l) 4.01", "Cl3–Cl(l) 4.04", "Cl3–Cl(l) 4.05"], "structure_Å": "Cl1 0.00 0.00 3.37; Si2 1.67 -0.96 4.05; Cl3 3.34 0.00 3.38; Cl4 1.67 -2.89 3.38; Cl5 1.66 -0.96 6.08; Cl(l) -2.12 -3.15 2.08; Cl(l) 1.70 3.46 2.08; Cl(l) 5.52 -3.15 2.08"}, "run_times": ["a search for a fragment's layers with the learned potential PET-MAD (126 atoms): 3,204 s on 16 vCPUs (AMD EPYC).", "anneals by molecular dynamics, and relaxations with a learned potential, and not DFT (114 atoms): 96 s on one shared H100.", "relaxations with a learned potential, and not DFT, 2 runs (114 to 119 atoms): 1 s each on one shared H100.", "rev-vdW-DF2 relaxation of a slab in our DFT code, 7 runs (114 to 119 atoms): 76 to 231 s each on 16 vCPUs (AMD EPYC, Intel Xeon).", "rev-vdW-DF2 single point on a slab in our DFT code, with a search for lower electronic states, 4 runs (114 to 119 atoms): 23 to 552 s each on 16 vCPUs (AMD EPYC, Intel Xeon).", "a search for a fragment's poses with the learned potential PET-MAD (113 atoms): 900 s on 16 vCPUs (AMD EPYC).", "a search for a fragment's poses among spectators with the learned potential PET-MAD (119 atoms): 533 s on 16 vCPUs (Intel Xeon).", "r²SCAN+rVV10 single point on a slab in our DFT code, with a search for lower electronic states, 2 runs (114 to 119 atoms): 226 to 251 s each on 16 vCPUs (AMD EPYC, Intel Xeon).", "optB88-vdW single point on a slab in our DFT code, with a search for lower electronic states, 2 runs (114 to 119 atoms): 158 to 237 s each on 16 vCPUs (Intel Xeon).", "RPBE single point on a slab in our DFT code, with a search for lower electronic states, 2 runs (114 to 119 atoms): 47 to 120 s each on 16 vCPUs (AMD EPYC, Intel Xeon).", "rev-vdW-DF2 force constants of an adsorbate by finite differences in our DFT code (119 atoms): 934 s on 16 vCPUs (Intel Xeon)."]}